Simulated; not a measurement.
{"formula": "CaMg6ZnO8", "space_group": "P4/mmm", "property": "effective masses", "method": {"name": "r²SCAN without spin–orbit coupling or phonons, as the bare bands' conductivity masses, averaged over each edge's carriers at 300 K", "program": "The DFT code and BoltzTraP2 26.3.1", "known_error": "In our tests against HSE06 with spin–orbit coupling, r²SCAN's mean masses were 8% off for the electrons of 12 semiconductors and 13% off for the holes of nine, which were mostly too light."}, "notes": ["A carrier's mass is the harmonic mean over directions.", "The distance to the next band is the least at one k-point, among the states within 0.1 eV of the edge.", "The calculated cell is nearly 8 copies of a smaller one. That folds the bands, so the next band can be the same one, brought from another wavevector.", "The remaining notes are on the crystal's structure and ground state.", "The gap in r²SCAN is typically 20 to 30% too narrow, by our tests."], "structure": {"cell": {"a": 4.339, "c": 8.529}, "sites": [["Ca", "1a", 0, 0, 0], ["Mg", "1c", 0.5, 0.5, 0], ["Mg", "1d", 0.5, 0.5, 0.5], ["Mg", "4i", 0, 0.5, 0.2573], ["Zn", "1b", 0, 0, 0.5], ["O", "2e", 0, 0.5, 0.5], ["O", "2f", 0, 0.5, 0], ["O", "2g", 0, 0, 0.2635], ["O", "2h", 0.5, 0.5, 0.251]], "relaxed_in": "r²SCAN", "starting_structure": "a calculated one from the Alexandria database"}, "values": {"electron_mass_mₑ": 0.36, "electron_masses_by_direction_mₑ": {"in the ab plane": 0.37, "along c": 0.34}, "electron_density_of_states_mass_mₑ": 0.35, "effective_density_of_conduction_states_at_300_K_per_cm3": 5.3e+18, "distance_to_the_next_conduction_band_eV": 2.39, "hole_mass_mₑ": 1.2, "hole_masses_by_direction_mₑ": {"in the ab plane": 0.94, "along c": 2.2}, "hole_density_of_states_mass_mₑ": 3.1, "effective_density_of_valence_states_at_300_K_per_cm3": 1.3e+20, "distance_to_the_next_valence_band_eV": 0.04}, "ground_state": {"method": "r²SCAN", "program": "dft", "energy_above_hull_meV_per_atom": 88, "magnetic_order": "none"}, "run_times": {"this_property": ["r²SCAN single point with band energies, 3 runs (16 atoms, 64 k-points): from 6 s (bands at 1 k-point) to 14 s (bands at 50 k-points) on 4 vCPUs (AMD EPYC), summing to 27 s.", "r²SCAN single point with band energies, 4 runs (16 atoms, 64 k-points): from 10 s (bands at 320 k-points) to 14 s (bands at 209 k-points) on 16 vCPUs (AMD EPYC), summing to 47 s.", "BoltzTraP2, band interpolation and Boltzmann transport (16 atoms, 3 bands, 500 irreducible k-points): 18 s on 4 vCPUs (AMD EPYC).", "Together these used 16 vCPU-minutes."]}}